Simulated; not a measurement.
{"formula": "Mg3Si6P8", "space_group": "P4_332", "property": "point defect", "of": {"defect": "interstitial H"}, "method": {"name": "HSE06 supercell at one k-point, with the atoms held where r²SCAN left them after a search in PBEsol, and corrected for its size", "program": "VASP 6.6.1, with our DFT code for the band gap and the permittivities, and pydefect 0.10.1 for the correction", "known_error": "Hydrogen's levels were 0.09 eV from measured ones on average in eight semiconductors."}, "notes": ["Only its likeliest places were calculated, so a lower one may have been missed. Only the nearest neighbours are listed, so longer bonds may be left out.", "The remaining notes are on the crystal's structure and ground state.", "The gap in r²SCAN is typically 20 to 30% too narrow, by our tests."], "caution": "Some of these results are doubtful; see the notes after them.", "values": {"host_band_gap_eV": 2.69, "stable_charges": [1, -1], "transition_levels": [{"charges": "+1/-1", "above_valence_band_eV": 1.85, "below_conduction_band_eV": 0.84}]}, "structure": {"cell": {"a": 11.287}, "sites": [["Mg", "4a", 0.125, 0.125, 0.125], ["Mg", "8c", 0.4888, 0.4888, 0.4888], ["Si", "24e", 0.049, 0.3198, 0.4205], ["P", "8c", 0.3537, 0.3537, 0.3537], ["P", "24e", 0.1117, 0.1374, 0.3757]], "relaxed_in": "r²SCAN", "starting_structure": "a calculated one from the Open Quantum Materials Database"}, "ground_state": {"method": "r²SCAN", "program": "our DFT code", "energy_above_hull_meV_per_atom": 8, "magnetic_order": "none"}, "notes_on_the_results": {"notes": ["Charges from +1 to −1 were calculated, in a supercell of 68 atoms whose images lie 11.3 Å apart. There, at one mean-value k-point, away from Γ, VASP relaxed 14 defect structures with PBEsol, and then, with r²SCAN, the best at each charge that the defect held. A relaxation stops, often at its first step in the second functional, once it is predicted to gain under 4 meV more in the first or 8 meV in the second, and that gain is counted. One that runs out of steps may have up to 50 meV left. The size correction (after Kumagai and Oba) uses a static permittivity of 10.9.", "VASP then ran HSE06 on three of the defect's structures and on the perfect cell, with the atoms held. Those are the states that were stable in r²SCAN or might become so, and the hybrid hasn't tested any other charge. The valence-band top is the perfect cell's highest level, moved by r²SCAN's step from its k-point to the true top, and the gap of 2.7 eV is HSE06's by our DFT code.", "As the Fermi level rises through the gap, the defect's charge goes from +1 to −1. (+1/−1) lies 1.85 eV above the valence-band top and 0.84 eV below the conduction-band bottom. It takes more than one electron at once (negative U), and there the charge 0 lies 0.72 eV higher by a hydrogen-like estimate.", "Counting from the valence-band top, the study from r²SCAN's energies, in the same gap, has (+1/−1) at 1.84 eV.", "At a charge of +1, it has 1 P at 1.43 Å. At a charge of −1, it has 1 Si at 1.55 Å.", "HSE06 often makes so wide a gap too narrow, by a few tenths of an eV or, in the widest, by over 2 eV, so levels may lie further from one edge or both than is given, and one just inside the true gap may be missed."]}, "run_times": {"this_property": ["Our DFT code, r²SCAN single point (68 atoms, 2×2×2 k-mesh): 41 s on 4 vCPUs (Intel Xeon).", "Our DFT code, HSE06 single point with band energies (68 atoms, 4 k-points, bands at 3 k-points): 6.2 min on 32 vCPUs (Intel Xeon).", "Our DFT code, r²SCAN single point with band energies (68 atoms, 3×3×3 k-mesh, bands at 4 k-points): 40 s on 16 vCPUs (Intel Xeon).", "Our DFT code, r²SCAN DFPT Γ-point phonons, permittivity and Born charges with their ground state (68 atoms, 3×3×3 k-mesh, further k-points of its own for the field's response): 6.9 min on 16 vCPUs (Intel Xeon).", "pydefect, finite-size charge corrections, 16 runs: 2 to 3 s each on 4 vCPUs, summing to 33 s.", "Its runs, timed or not, include those on the perfect crystal, and the semilocal search for the defect's structures."]}}